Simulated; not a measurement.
{"material": "amorphous Zr₉₀La₁₀ oxide", "nominal_atomic_percent": {"La": 3.39, "O": 66.1, "Zr": 30.51}, "how_its_cells_were_made": "The learned potential PET-MAD-S 1.6 cooled 6 melts of about 100 atoms (starting temperature 3800 to 4100 K) at 86 to 250 K/ps, with its pressure corrected to DFT's, to 45% of their starting temperature, and then to 300 K in a few ps. VASP, in r²SCAN+rVV10 without spin, then relaxed each glass's atoms and volume at 0 K. Springs kept the hot anions from pairing. So fast a quench leaves more disorder than a real glass has, and the composition may really crystallise or unmix.", "cell": "Number 2 of 6. One cell's values scatter about the glass's.", "atoms_in_the_cell": {"La": 2, "O": 65, "Zr": 31}, "structure": {"method": "A learned potential's quench, last relaxed in r²SCAN+rVV10 by our DFT code.", "cubic_cell_side_angstrom": 10.727, "positions_angstrom": {"La": [[4.35, 7.11, 8.94], [1.42, 9.13, 7.45]], "O": [[4.08, 5.03, 4.59], [6.64, 3.0, 3.69], [8.87, 5.53, 1.35], [5.71, 5.26, 10.6], [1.4, 6.95, 8.27], [1.44, 0.42, 8.84], [3.43, 9.17, 8.58], [10.54, 2.51, 1.22], [7.99, 0.91, 8.42], [5.0, 10.67, 0.2], [9.98, 8.2, 2.3], [1.73, 9.76, 3.29], [5.05, 2.67, 5.84], [5.6, 1.99, 9.5], [2.2, 10.68, 5.67], [0.83, 5.13, 6.51], [3.66, 7.62, 0.56], [0.13, 6.89, 4.76], [1.27, 2.1, 4.35], [4.6, 7.84, 3.02], [7.83, 8.55, 7.13], [4.03, 1.13, 7.51], [1.95, 2.97, 6.78], [7.56, 8.77, 4.53], [8.54, 6.45, 3.94], [9.89, 3.88, 3.55], [0.86, 7.35, 0.13], [9.43, 6.65, 7.27], [1.85, 1.5, 1.95], [10.36, 9.45, 5.74], [6.07, 6.05, 7.77], [3.2, 4.28, 1.78], [2.48, 8.03, 5.52], [7.01, 0.71, 5.72], [6.73, 5.51, 5.42], [7.92, 10.39, 0.14], [8.93, 4.13, 5.94], [8.71, 7.74, 10.05], [10.31, 1.54, 6.17], [4.06, 2.05, 3.58], [4.71, 10.62, 5.2], [8.47, 5.27, 9.46], [3.33, 5.8, 6.93], [10.52, 10.3, 0.83], [6.8, 3.54, 7.49], [2.45, 10.27, 0.49], [5.98, 10.15, 8.09], [10.33, 2.21, 9.49], [9.58, 0.18, 3.31], [6.33, 5.39, 2.75], [0.6, 4.94, 1.38], [4.11, 3.84, 8.23], [4.55, 10.31, 2.69], [5.22, 2.56, 1.28], [6.17, 8.1, 10.18], [7.04, 0.48, 2.35], [9.86, 9.68, 8.54], [3.0, 2.03, 10.42], [1.4, 4.66, 4.03], [7.96, 2.93, 0.32], [0.29, 4.78, 9.36], [7.02, 8.04, 1.91], [1.7, 7.08, 2.63], [5.19, 8.02, 5.47], [2.97, 5.2, 9.93]], "Zr": [[0.14, 3.5, 5.52], [4.86, 4.02, 3.01], [8.01, 4.44, 4.09], [3.54, 9.2, 4.32], [9.94, 0.91, 8.05], [3.69, 0.26, 9.26], [0.39, 0.18, 4.52], [0.92, 1.1, 0.06], [1.14, 3.28, 2.55], [4.49, 3.67, 10.22], [7.82, 9.38, 9.04], [6.13, 1.66, 7.49], [10.36, 6.71, 9.2], [3.16, 1.72, 5.73], [9.22, 7.83, 5.57], [7.88, 5.23, 7.49], [2.11, 6.12, 5.22], [6.83, 1.39, 0.35], [3.72, 1.07, 1.61], [2.35, 6.06, 0.97], [6.34, 7.17, 3.9], [9.68, 3.92, 0.08], [6.0, 1.09, 3.99], [5.17, 8.8, 1.22], [5.05, 4.67, 6.5], [6.34, 9.48, 6.18], [1.17, 8.92, 1.47], [10.4, 6.27, 2.84], [8.69, 9.78, 1.97], [7.36, 6.42, 0.29], [2.04, 4.65, 8.11]]}}, "density": {"method": "The volume that VASP's r²SCAN+rVV10 gave after the learned potential's quench.", "known_error": "It was 4% from the measured density (root mean square) in 45 oxide glasses and dense films.", "g_per_cm3": 5.58}, "thermal_conductivity": {"method": "Calculated by the harmonic theory of Allen and Feldman, in r²SCAN+rVV10 without spin, by our plane-wave PAW DFT code. That relaxed the cell's atoms again at its volume, to 0.003 eV/Å, and found its force constants by perturbation theory, at 500 eV and Γ. They were interpolated to 4×4×4 wavevectors, with the long-ranged forces of the Born charges. A mode's diffusivity sums its couplings to the others by the heat flux, and we gave that sum's delta function a Gaussian's standard deviation of 1.1 meV, which is four spacings of the lower half of the modes. The modes have Bose–Einstein statistics, and the structure is frozen at every temperature. Anharmonicity, the long free paths of sound waves, any electrons' heat and a film's interfaces are left out.", "known_error": "It usually reads low, and it failed its check on films. For about 55 bulk oxide glasses at room temperature, it gave a median 0.8 of the measured value, and 0.65 to 1.1 for eight in ten. About a quarter of those were measured as diffusivities, which we multiplied by our own heat capacities. For 19 oxide and nitride films the median was 0.8 too, but that range was 0.5 to 1.6, and it predicted the changes between one laboratory's films no better than assuming none. In–Zn and In–Ga–Zn oxides read 0.45 to 0.75, and no oxide of Hf or Zr could be checked. Other temperatures are nearly unchecked, and the cold values can be much lower still, as Si₃N₄'s was at 100 K.", "at_300_k_w_per_m_k": 1.05, "along_x_y_and_z_at_300_k_w_per_m_k": [1.09, 1.05, 1.01], "by_temperature_w_per_m_k": {"100 K": 0.504, "150 K": 0.72, "200 K": 0.872, "250 K": 0.978, "300 K": 1.05, "400 K": 1.14, "500 K": 1.19, "600 K": 1.22}}, "dielectric_response": {"method": "Perturbation theory in r²SCAN+rVV10 by our DFT code, on a shifted 2×2×2 mesh, with the ions' part from the harmonic modes at Γ. One soft mode can dominate that part in a cell.", "known_error": "These weren't themselves checked against measurements. In 356 oxide cells both constants were a median 2% above those of a method in VASP, whose static constant erred by about 25% against measured oxides. That one was 1.6 to 1.8 times too high for five of nine films with much La or Zr, and only 0.4 to 0.6 of the four highest measured constants, those of Nb₂O₅, SrTa₂O₆, LaLuO₃ and a bismuth borate.", "electronic_dielectric_constant": 4.73, "static_dielectric_constant": 23.6, "mean_born_charges_e": {"La": 4.39, "O": -2.61, "Zr": 5.18}}, "notes_on_the_results": {"remarks": ["1 of the 6 melts showed Bragg peaks at first, and ended amorphous only when cooled again, faster."]}, "run_times": ["r²SCAN+rVV10 relaxation, perturbation theory with a field and Allen–Feldman sums in our DFT code (98 atoms): 603 s on 16 vCPUs (AMD EPYC)."]}